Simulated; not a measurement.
{"formula": "Rb2Pu2VSe6", "space_group": "C2/m", "property": "magnetic ground state among collinear orders", "method": {"name": "r²SCAN+rVV10", "program": "dft", "known_error": "On compounds of Ce, Yb and the actinides in our tests, it told rightly whether a magnet has a net moment or is an antiferromagnet in 29 of 41, and gave moments to 30 of 43 that have no magnetic order."}, "notes": ["The moments are spins alone, and a site's is that within a sphere whose radius is about 0.4 of its atom's shortest bond.", "A label such as Se1 counts that element's sites, in the structure's order.", "The values with spin–orbit coupling rest on a further run, with no atom moved and the spins started along c. All the others leave it out. A small change in an actinide's spin doesn't show that the coupling matters little.", "A partly filled 5f shell has several states in r²SCAN, and a calculation can end in one that is up to 0.1 eV per atom above the lowest, with another gap and another ranking of the magnetic orders.", "The moments on plutonium are the spins alone, without the orbital moment, which opposes the spin and is usually as large or larger. The real moments on plutonium, and their order, may be quite different, or they may vanish. With five 5f electrons plutonium's real moment is about 1 μB at most, and with six it is zero, so a larger spin here doesn't mean a larger real moment.", "r²SCAN puts the filled 5f levels of plutonium too high and the empty ones too low, so the real gap may be much wider than r²SCAN's.", "The ground state's two gaps alone don't show whether spin–orbit coupling has inverted the bands."], "caution": "Some of these results are doubtful; see the notes after them.", "structure": {"cell": {"a": 7.097, "b": 11.845, "c": 8.381, "beta": 105.99}, "sites": [["Rb", "4g", 0, 0.1736, 0], ["Pu", "4h", 0, 0.3331, 0.5], ["V", "2c", 0, 0, 0.5], ["Se", "4i", 0.2431, 0, 0.3104], ["Se", "8j", 0.223, 0.156, 0.6886]], "relaxed_in": "r²SCAN+rVV10", "starting_structure": "a calculated one from the Alexandria database"}, "values": {"magnetic_order": "ferromagnetic", "kind_of_order_is_decided_in_this_method": false, "net_moment_μB_per_formula_unit": 11.0, "magnetisation_T": 0.38, "site_moments_μB": {"Pu": 4.44, "V": 2.11, "Se1": -0.11, "Se2": -0.12}, "with_spin_orbit": {"sizes_of_spin_moments_μB": {"Pu": 4.22, "V": 2.15}, "net_spin_moment_μB_per_formula_unit": 10.74}, "without_it_on_the_same_k_points": {"sizes_of_spin_moments_μB": {"Pu": 4.44, "V": 2.11}, "net_spin_moment_μB_per_formula_unit": 11.0}, "list_of_orders": [{"order": "parallel spins", "energy_meV_per_magnetic_atom": 0}, {"order": "spins opposed in none of the Pu–V pairs at 3.95 Å, none of the Pu–Pu pairs at 3.95 Å, none at 4.06 Å and all at 8.38 Å", "energy_meV_per_magnetic_atom": 0.1}, {"order": "spins opposed in none of the Pu–V pairs at 3.95 Å, none of the Pu–Pu pairs at 3.95 Å, half at 4.06 Å and none at 8.38 Å", "energy_meV_per_magnetic_atom": 31}, {"order": "spins opposed in all of the Pu–V pairs at 3.95 Å, none of the Pu–Pu pairs at 3.95 Å, all at 4.06 Å and none at 8.38 Å", "energy_meV_per_magnetic_atom": 56}]}, "ground_state": {"method": "r²SCAN+rVV10", "program": "dft", "energy_above_hull_meV_per_atom": 56}, "notes_on_the_results": {"notes": ["By their coarse meshes of k-points, the list's energies can be several meV off.", "The magnetic order is undecided, since the lowest states are too close to rank with confidence. One of them has opposed spins and no net moment, and the values are for another.", "This is the lowest state found from 14 collinear starts. The list's distances and energies, per Pu or V atom, are from rougher runs with fewer k-points, on the structure relaxed from parallel spins. With the full k-points, and relaxed only where that promised a gain, the best other state lies 0.2 meV per Pu or V atom higher. The list leaves out further states, from +32 up."]}}